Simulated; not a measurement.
{"formula": "CuRh2S4", "space_group": "Fd-3m", "property": "relaxed structure and ground state", "method": {"name": "r²SCAN0", "program": "dft", "in_general": "The crystal is relaxed with density functional theory in a plane-wave PAW code, using r²SCAN0, a hybrid of r²SCAN with a quarter of exact exchange, with spin. DFT starts from a learned potential's guess (PET-MAD or PET-OMat) where that lies near the starting structure, and from the starting structure too where the guess goes far. A few collinear magnetic orders are tried wherever a moment survives, and the relaxation keeps the starting symmetry unless such an order lowers it. All this is at 0 K, for perfectly ordered crystals, without zero-point energy, spin–orbit coupling, a Hubbard U or long-range dispersion forces. Here r²SCAN relaxes each crystal first and searches its magnetic orders. r²SCAN0 then relaxes it again on a coarser k-mesh, and its energy is corrected to the usual mesh by the change that r²SCAN shows between the two. In HSE06, where we tested it, that leaves an error of about 2 meV per atom in an insulator, and up to 20 in a metal. Where both functionals give a crystal no moments and a gap of over 0.15 eV, and r²SCAN shows that the coarser mesh displaces its structure, that is corrected in the same way."}, "notes": ["r²SCAN0 began from r²SCAN's result, and ran on a coarser k-mesh. Its energy is corrected to the usual mesh by the change that r²SCAN shows between the two, which in a metal leaves it uncertain by 5 to 20 meV per atom."], "structure": {"origin_choice": 2, "cell": {"a": 9.769}, "sites": [["Cu", "8a", 0.125, 0.125, 0.125], ["Rh", "16d", 0.5, 0.5, 0.5], ["S", "32e", 0.2597, 0.2597, 0.2597]], "relaxed_in": "r²SCAN0", "starting_structure": "a measured one from the Crystallography Open Database", "before_relaxation": {"space_group": "Fd-3m", "origin_choice": 2, "cell": {"a": 9.791}, "sites": [["Cu", "8a", 0.125, 0.125, 0.125], ["Rh", "16d", 0.5, 0.5, 0.5], ["S", "32e", 0.259, 0.259, 0.259]]}}, "values": {"volume_Å3_per_atom": 16.65, "density_g_per_cm3": 5.67, "formation_energy_eV_per_atom": -0.695, "band_gap_eV": 0.0, "magnetic_order": "none"}, "measured": ["Measured at an unlisted temperature: a = 9.791 Å (Riedel et al., Journal of Solid State Chemistry, 1981; COD 9012150). The relaxed volume is 0.7% smaller. In the measured cell, the relaxed fractional coordinates put every atom within 0.02 Å of its measured place."], "notes_on_the_results": {"notes": ["Relaxed CuRh₂S₄: space group Fd-3m, 14 atoms in the primitive cell, 16.65 Å³ per atom, 5.67 g/cm³", "Neighbours: Cu has 4 S at 2.28 Å [CuS₄ tetrahedron]. Rh has 6 S at 2.35 Å [RhS₆ octahedron, angles 85 to 95°]. S has 1 Cu at 2.28 Å and 3 Rh at 2.35 Å. The shortest Rh–Rh distance is 3.45 Å.", "Formation energy: −0.695 eV per atom, from fcc Cu (space group Fm-3m), fcc Rh (space group Fm-3m) and orthorhombic S₈ (space group Fddd).", "Magnetism: no moments. No lower state with moments came from a search in r²SCAN, or from a start with high spins in r²SCAN0.", "r²SCAN had relaxed the crystal to 16.83 Å³ per atom.", "Band gap (r²SCAN0): none, so it is a metal."]}, "run_times": {"this_calculation": ["r²SCAN single point, 9 runs (14 atoms): from 4 s (5×5×5 k-mesh, light settings) to 17 s (5×5×5 k-mesh, spin-polarised, light settings) on 4 vCPUs, summing to 95 s.", "r²SCAN single point, 2 runs (spin-polarised, light settings): 7 s (14 atoms, 5×5×5 k-mesh) and 16 s (28 atoms, 108 k-points) on 16 vCPUs (Intel Xeon).", "r²SCAN single point (28 atoms, 108 k-points, spin-polarised, light settings): 3 s on one H100 GPU.", "r²SCAN relaxation (14 atoms, 6×6×6 k-mesh, 4 steps): 22 s on 4 vCPUs (Intel Xeon Platinum 8259CL).", "r²SCAN0 single point, 4 runs (14 atoms, 4×4×4 k-mesh): from 83 s to 2.4 min (spin-polarised) on 16 vCPUs (AMD EPYC), summing to 7.2 min.", "PBEsol+U single point (14 atoms, 16 k-points, spin-polarised): 7 s on 4 vCPUs (Intel Xeon Platinum 8124M).", "r²SCAN0 relaxation (14 atoms, 4×4×4 k-mesh, 4 steps): 1.9 min on 16 vCPUs (AMD EPYC).", "Together these used 2.7 vCPU-hours and 3 s of an H100."]}}